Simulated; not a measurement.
{"formula": "Sc3I7Br", "space_group": "P3m1", "property": "electric field gradients and quadrupole couplings", "method": {"name": "r²SCAN+rVV10", "program": "dft", "known_error": "In our tests on 74 crystals, none a known magnet or with a U, 83 quadrupole couplings lay typically 10% from the measured ones, but small ones can be far off, and in four salts with nearly degenerate d orbitals Fe's Mössbauer splittings were mostly 1.6 to 3 times too large."}, "notes": ["The gradients are for atoms at rest. Vzz is the tensor's principal value of largest size. A coupling is the size of eQVzz/h, for the isotope's tabulated quadrupole moment Q (Stone, IAEA, INDC(NDS)-0833, 2021). A site's number counts its element's sites in the structure's order.", "Spin–orbit coupling is left out, which can move the gradients at and beside I. In our tests it moved some heavy elements' by next to nothing, and Bi's in Bi₂Se₃ by over half.", "The gradients are those of the magnetic state, whose order, uneven filling of the orbitals or slight distortion can give a site a gradient or an asymmetry that the structure's symmetry forbids. Where it makes a site's atoms differ, the largest is given. An NQR line leaves out the hyperfine field of that order, which would split it.", "The remaining notes are on the crystal's structure and ground state.", "Without a U, r²SCAN+rVV10 can turn an insulating oxide or halide with moments into a metal.", "r²SCAN+rVV10 can give a metal moments that are too large, or that the real one lacks, and can choose the wrong order."], "caution": "Some of these results are doubtful; see the notes after them.", "values": {"sites": {"Sc": {"Vzz_1e21_V_per_m2": 1.55, "asymmetry": 0.17, "isotope": "45Sc", "quadrupole_coupling_size_MHz": 8.24, "highest_NQR_line_MHz": 1.76}, "I1": {"Vzz_1e21_V_per_m2": -1.97, "asymmetry": 0.0, "isotope": "127I", "quadrupole_coupling_size_MHz": 32.7, "highest_NQR_line_MHz": 9.81}, "I2": {"Vzz_1e21_V_per_m2": -23.8, "asymmetry": 0.08, "isotope": "127I", "quadrupole_coupling_size_MHz": 397, "highest_NQR_line_MHz": 119}, "I3": {"Vzz_1e21_V_per_m2": -23.9, "asymmetry": 0.18, "isotope": "127I", "quadrupole_coupling_size_MHz": 397, "highest_NQR_line_MHz": 118}, "Br": {"Vzz_1e21_V_per_m2": -3.19, "asymmetry": 0.0, "Vzz_axis": "along c", "isotope": "79Br", "quadrupole_coupling_size_MHz": 23.8, "highest_NQR_line_MHz": 11.9}}}, "structure": {"cell": {"a": 8.14, "c": 6.771}, "sites": [["Sc", "3d", 0.169, 0.831, 0], ["I", "1a", 0, 0, 0.2555], ["I", "3d", 0.4988, 0.5012, 0.2508], ["I", "3d", 0.8337, 0.1663, 0.7544], ["Br", "1b", "1/3", "2/3", 0.777]], "relaxed_in": "r²SCAN+rVV10", "starting_structure": "a calculated one from the Alexandria database"}, "ground_state": {"method": "r²SCAN+rVV10", "program": "dft", "energy_above_hull_meV_per_atom": 15, "magnetic_order": "ferromagnetic", "kind_of_order_is_decided_in_this_method": false}, "notes_on_the_results": {"notes": ["At Br, a coarser mesh of k-points changes the gradient by 6%.", "By Löwdin's projections, Br's p orbital along the axis of Vzz holds 1.81 electrons, and the two across it 1.79 each on average. These counts move charge from anions to cations, so they compare only between sites with like neighbours, and to about 0.03 electron. In our tests an imbalance of under 0.2 electron followed the gradient poorly.", "At Sc, I1, I2 and I3, a coarser mesh of k-points may change the gradient by up to a quarter, or by 0.04 × 10²¹ V/m² where it is small.", "The remaining notes are on the crystal's structure and ground state.", "The magnetic order is undecided, since the lowest states are too close to rank with confidence.", "The ground state's Fermi level lies about 0.2 eV above a gap of about 1.8 eV, with 1 electron between them for every 11 atoms."]}, "run_times": {"this_property": ["r²SCAN+rVV10 single point with electric field gradients, 2 runs (11 atoms, spin-polarised): 39 s (252 k-points) and 1.9 min (576 k-points) on 16 vCPUs.", "r²SCAN+rVV10 single point (11 atoms, 288 k-points, spin-polarised): 1.7 min on 16 vCPUs (Intel Xeon).", "Together these used 67 vCPU-minutes."]}}